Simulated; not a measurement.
{"material": "amorphous Zr₀.₆Ta₀.₄O₂.₂ on 4H-SiC", "family": "amorphous insulators on GaN and silicon carbide", "design": {"channel": "4H-SiC", "host": "Zr", "guest": "Ta", "share": 0.4, "nitrogen": 0}, "what": "one periodic stack of amorphous Zr₀.₆Ta₀.₄O₂.₂ and 4H-SiC(0001), with two interfaces", "formula": "Ta12Zr18C120H24O78Si120", "method": "Quenched from the melt with the learned potential PET-MAD, and partly relaxed in r²SCAN with the channel's inner planes held. The barriers use this stack's line-up, HSE06 edges for the channel, and dielectric-dependent PBE0 edges for the vibrating glass. The channel is two mirrored halves, whose backs are capped with hydrogen and face each other across a gap.", "check_against_measurements": {"summary": "Barriers for holes were compared with 18 photoemission values from three groups, mostly of simple oxides on GaN. A change of insulator within one group's values was 0.63 eV off, against 1.03 eV for predicting no change, but among the metal oxides alone it was hardly better than predicting no change. Barriers for electrons failed the same check (1.6 eV off, no better than no change), and oxynitrides, the interface's own dipole and the other properties are unchecked.", "properties": {"barrier for holes": {"bar": "missed, with an error in a change of 0.63 eV, where 0.5 was allowed and predicting no change gives 1.03", "least_change_taken_as_resolved": "0.65 eV"}}, "failed": {"barrier for electrons": "an error in a change of 1.63 eV, against a bar of 0.50 and 1.60 for predicting no change"}}, "known_limit": "Against 12 measured cases on GaN and SiC, ten of this method's conduction edges were within about 0.8 eV, as often high as low. MgO's was about 3 eV too low, and that of an oxide of Al and Ti 1.5 eV too high. So a change in the barrier for electrons between insulators was no better than predicting none.", "caveats": ["By our own rule, a cell is partly crystallised if its cations' strongest Bragg peak is over half a perfect crystal's. Glassy ones have 0.15 to 0.4 of it, and some lie between.", "The hybrid's gaps of these glasses can miss those of real films by about 2 eV either way. Silica's is 9.9 eV against a measured 8.9 (Afanas'ev and Stesmans, 2000), and MgO's barriers on GaN are 2.3 eV for holes and 0.1 for electrons, against a measured 1.2 and 2.8 (Supardan and colleagues, 2019)."], "quench_ps": 13.8, "partly_crystallised": false, "strongest_bragg_peak_of_the_cations": 0.414, "barriers_ev": {"electrons": 0.247, "holes": 2.103}, "r2scan_gap_at_one_k_point_ev": 2.119, "largest_force_left_ev_angstrom": 0.214, "structure_from_learned_potential": {"lattice_angstrom": [[9.228, 5.328, 0.0], [-9.228, 5.328, 0.0], [0.0, 0.0, 45.193]], "sites_fractional": [["Si", 0.9937, 0.4992, 0.6077], ["Si", 0.1686, 0.8405, 0.6069], ["Si", 0.9986, 0.0048, 0.604], ["Si", 0.1648, 0.3354, 0.6072], ["Si", 0.33, 0.6671, 0.6061], ["Si", 0.3339, 0.1704, 0.6059], ["Si", 0.4978, 0.5004, 0.606], ["Si", 0.666, 0.8358, 0.6062], ["Si", 0.5041, 0.0028, 0.6066], ["Si", 0.6652, 0.3358, 0.6062], ["Si", 0.8332, 0.6671, 0.6071], ["Si", 0.8331, 0.1731, 0.6043], ["C", 0.1629, 0.6687, 0.5942], ["C", 0.3359, 0.0036, 0.5928], ["C", 0.1671, 0.1704, 0.5919], ["C", 0.3315, 0.5008, 0.5925], ["C", 0.4987, 0.8332, 0.5923], ["C", 0.4991, 0.3357, 0.5923], ["C", 0.6665, 0.6685, 0.5933], ["C", 0.8307, 0.0024, 0.592], ["C", 0.6658, 0.1705, 0.5916], ["C", 0.832, 0.5017, 0.5921], ["C", 0.9992, 0.8355, 0.5927], ["C", 0.0013, 0.3382, 0.5921], ["Si", 0.1656, 0.6669, 0.5514], ["Si", 0.3339, 0.0005, 0.5509], ["Si", 0.167, 0.1678, 0.5505], ["Si", 0.3328, 0.4999, 0.5508], ["Si", 0.4997, 0.8331, 0.5507], ["Si", 0.4998, 0.3336, 0.5506], ["Si", 0.6665, 0.6668, 0.551], ["Si", 0.8324, 0.0001, 0.5503], ["Si", 0.6663, 0.1675, 0.5504], ["Si", 0.8333, 0.5002, 0.5508], ["Si", 0.9998, 0.8332, 0.5508], ["Si", 0.0006, 0.3347, 0.5507], ["C", 0.1667, 0.5, 0.5369], ["C", 0.3333, 0.8333, 0.5369], ["C", 0.1667, 1.0, 0.5369], ["C", 0.3333, 0.3333, 0.5369], ["C", 0.5, 0.6667, 0.5369], ["C", 0.5, 0.1667, 0.5369], ["C", 0.6667, 0.5, 0.5369], ["C", 0.8333, 0.8333, 0.5369], ["C", 0.6667, 1.0, 0.5369], ["C", 0.8333, 0.3333, 0.5369], ["C", 0.0, 0.6667, 0.5369], ["C", 0.0, 0.1667, 0.5369], ["Si", 0.1667, 0.5, 0.495], ["Si", 0.3333, 0.8333, 0.495], ["Si", 0.1667, 1.0, 0.495], ["Si", 0.3333, 0.3333, 0.495], ["Si", 0.5, 0.6667, 0.495], ["Si", 0.5, 0.1667, 0.495], ["Si", 0.6667, 0.5, 0.495], ["Si", 0.8333, 0.8333, 0.495], ["Si", 0.6667, 1.0, 0.495], ["Si", 0.8333, 0.3333, 0.495], ["Si", 0.0, 0.6667, 0.495], ["Si", 0.0, 0.1667, 0.495], ["C", 0.1667, 0.6667, 0.481], ["C", 0.3333, 0.0, 0.481], ["C", 0.1667, 0.1667, 0.481], ["C", 0.3333, 0.5, 0.481], ["C", 0.5, 0.8333, 0.481], ["C", 0.5, 0.3333, 0.481], ["C", 0.6667, 0.6667, 0.481], ["C", 0.8333, 0.0, 0.481], ["C", 0.6667, 0.1667, 0.481], ["C", 0.8333, 0.5, 0.481], ["C", 0.0, 0.8333, 0.481], ["C", 0.0, 0.3333, 0.481], ["Si", 0.1667, 0.6667, 0.4392], ["Si", 0.3333, 0.0, 0.4392], ["Si", 0.1667, 0.1667, 0.4392], ["Si", 0.3333, 0.5, 0.4392], ["Si", 0.5, 0.8333, 0.4392], ["Si", 0.5, 0.3333, 0.4392], ["Si", 0.6667, 0.6667, 0.4392], ["Si", 0.8333, 0.0, 0.4392], ["Si", 0.6667, 0.1667, 0.4392], ["Si", 0.8333, 0.5, 0.4392], ["Si", 0.0, 0.8333, 0.4392], ["Si", 0.0, 0.3333, 0.4392], ["C", 1.0, 0.5, 0.4254], ["C", 0.1667, 0.8333, 0.4254], ["C", 0.0, 0.0, 0.4254], ["C", 0.1667, 0.3333, 0.4254], ["C", 0.3333, 0.6667, 0.4254], ["C", 0.3333, 0.1667, 0.4254], ["C", 0.5, 0.5, 0.4254], ["C", 0.6667, 0.8333, 0.4254], ["C", 0.5, 1.0, 0.4254], ["C", 0.6667, 0.3333, 0.4254], ["C", 0.8333, 0.6667, 0.4254], ["C", 0.8333, 0.1667, 0.4254], ["Si", 1.0, 0.5, 0.3835], ["Si", 0.1667, 0.8333, 0.3835], ["Si", 0.0, 0.0, 0.3835], ["Si", 0.1667, 0.3333, 0.3835], ["Si", 0.3333, 0.6667, 0.3835], ["Si", 0.3333, 0.1667, 0.3835], ["Si", 0.5, 0.5, 0.3835], ["Si", 0.6667, 0.8333, 0.3835], ["Si", 0.5, 1.0, 0.3835], ["Si", 0.6667, 0.3333, 0.3835], ["Si", 0.8333, 0.6667, 0.3835], ["Si", 0.8333, 0.1667, 0.3835], ["C", 0.1667, 0.6667, 0.3696], ["C", 0.3333, 0.0, 0.3696], ["C", 0.1667, 0.1667, 0.3696], ["C", 0.3333, 0.5, 0.3696], ["C", 0.5, 0.8333, 0.3696], ["C", 0.5, 0.3333, 0.3696], ["C", 0.6667, 0.6667, 0.3696], ["C", 0.8333, 0.0, 0.3696], ["C", 0.6667, 0.1667, 0.3696], ["C", 0.8333, 0.5, 0.3696], ["C", 0.0, 0.8333, 0.3696], ["C", 0.0, 0.3333, 0.3696], ["H", 0.1667, 0.6667, 0.3459], ["H", 0.3333, 0.0, 0.3459], ["H", 0.1667, 0.1667, 0.3459], ["H", 0.3333, 0.5, 0.3459], ["H", 0.5, 0.8333, 0.3459], ["H", 0.5, 0.3333, 0.3459], ["H", 0.6667, 0.6667, 0.3459], ["H", 0.8333, 0.0, 0.3459], ["H", 0.6667, 0.1667, 0.3459], ["H", 0.8333, 0.5, 0.3459], ["H", 0.0, 0.8333, 0.3459], ["H", 0.0, 0.3333, 0.3459], ["Si", 0.9992, 0.5021, 0.0017], ["Si", 0.169, 0.8327, 0.9981], ["Si", 0.0001, 0.9997, 0.0001], ["Si", 0.1637, 0.3307, 0.0002], ["Si", 0.3316, 0.6649, 0.9987], ["Si", 0.3332, 0.1675, 0.0], ["Si", 0.5013, 0.4975, 0.9997], ["Si", 0.6645, 0.8318, 0.0001], ["Si", 0.4985, 0.9975, 0.0008], ["Si", 0.6635, 0.329, 0.9995], ["Si", 0.8353, 0.667, 0.9998], ["Si", 0.8315, 0.1675, 0.0006], ["C", 0.168, 0.6679, 0.014], ["C", 0.3321, 0.9999, 0.0133], ["C", 0.1668, 0.1665, 0.0142], ["C", 0.3335, 0.4985, 0.0125], ["C", 0.4979, 0.8304, 0.0139], ["C", 0.4996, 0.3324, 0.014], ["C", 0.6667, 0.6655, 0.0137], ["C", 0.8318, 0.9995, 0.0134], ["C", 0.665, 0.1652, 0.0144], ["C", 0.8296, 0.498, 0.0137], ["C", 0.0021, 0.8327, 0.0131], ["C", 0.9991, 0.333, 0.0144], ["Si", 0.1674, 0.6675, 0.0555], ["Si", 0.3326, 0.9998, 0.0554], ["Si", 0.1669, 0.1667, 0.0557], ["Si", 0.3335, 0.4999, 0.0552], ["Si", 0.4994, 0.8325, 0.0556], ["Si", 0.5, 0.3333, 0.0557], ["Si", 0.6666, 0.6663, 0.0556], ["Si", 0.8329, 0.9999, 0.0555], ["Si", 0.6664, 0.1666, 0.0559], ["Si", 0.8322, 0.4996, 0.0556], ["Si", 0.0007, 0.8331, 0.0552], ["Si", 0.9999, 0.3331, 0.0559], ["C", 0.1667, 0.5, 0.0695], ["C", 0.3333, 0.8333, 0.0695], ["C", 0.1667, 1.0, 0.0695], ["C", 0.3333, 0.3333, 0.0695], ["C", 0.5, 0.6667, 0.0695], ["C", 0.5, 0.1667, 0.0695], ["C", 0.6667, 0.5, 0.0695], ["C", 0.8333, 0.8333, 0.0695], ["C", 0.6667, 1.0, 0.0695], ["C", 0.8333, 0.3333, 0.0695], ["C", 0.0, 0.6667, 0.0695], ["C", 0.0, 0.1667, 0.0695], ["Si", 0.1667, 0.5, 0.1114], ["Si", 0.3333, 0.8333, 0.1114], ["Si", 0.1667, 1.0, 0.1114], ["Si", 0.3333, 0.3333, 0.1114], ["Si", 0.5, 0.6667, 0.1114], ["Si", 0.5, 0.1667, 0.1114], ["Si", 0.6667, 0.5, 0.1114], ["Si", 0.8333, 0.8333, 0.1114], ["Si", 0.6667, 1.0, 0.1114], ["Si", 0.8333, 0.3333, 0.1114], ["Si", 0.0, 0.6667, 0.1114], ["Si", 0.0, 0.1667, 0.1114], ["C", 0.1667, 0.6667, 0.1254], ["C", 0.3333, 0.0, 0.1254], ["C", 0.1667, 0.1667, 0.1254], ["C", 0.3333, 0.5, 0.1254], ["C", 0.5, 0.8333, 0.1254], ["C", 0.5, 0.3333, 0.1254], ["C", 0.6667, 0.6667, 0.1254], ["C", 0.8333, 0.0, 0.1254], ["C", 0.6667, 0.1667, 0.1254], ["C", 0.8333, 0.5, 0.1254], ["C", 0.0, 0.8333, 0.1254], ["C", 0.0, 0.3333, 0.1254], ["Si", 0.1667, 0.6667, 0.1672], ["Si", 0.3333, 0.0, 0.1672], ["Si", 0.1667, 0.1667, 0.1672], ["Si", 0.3333, 0.5, 0.1672], ["Si", 0.5, 0.8333, 0.1672], ["Si", 0.5, 0.3333, 0.1672], ["Si", 0.6667, 0.6667, 0.1672], ["Si", 0.8333, 0.0, 0.1672], ["Si", 0.6667, 0.1667, 0.1672], ["Si", 0.8333, 0.5, 0.1672], ["Si", 0.0, 0.8333, 0.1672], ["Si", 0.0, 0.3333, 0.1672], ["C", 1.0, 0.5, 0.181], ["C", 0.1667, 0.8333, 0.181], ["C", 0.0, 0.0, 0.181], ["C", 0.1667, 0.3333, 0.181], ["C", 0.3333, 0.6667, 0.181], ["C", 0.3333, 0.1667, 0.181], ["C", 0.5, 0.5, 0.181], ["C", 0.6667, 0.8333, 0.181], ["C", 0.5, 1.0, 0.181], ["C", 0.6667, 0.3333, 0.181], ["C", 0.8333, 0.6667, 0.181], ["C", 0.8333, 0.1667, 0.181], ["Si", 1.0, 0.5, 0.2229], ["Si", 0.1667, 0.8333, 0.2229], ["Si", 0.0, 0.0, 0.2229], ["Si", 0.1667, 0.3333, 0.2229], ["Si", 0.3333, 0.6667, 0.2229], ["Si", 0.3333, 0.1667, 0.2229], ["Si", 0.5, 0.5, 0.2229], ["Si", 0.6667, 0.8333, 0.2229], ["Si", 0.5, 1.0, 0.2229], ["Si", 0.6667, 0.3333, 0.2229], ["Si", 0.8333, 0.6667, 0.2229], ["Si", 0.8333, 0.1667, 0.2229], ["C", 0.1667, 0.6667, 0.2368], ["C", 0.3333, 0.0, 0.2368], ["C", 0.1667, 0.1667, 0.2368], ["C", 0.3333, 0.5, 0.2368], ["C", 0.5, 0.8333, 0.2368], ["C", 0.5, 0.3333, 0.2368], ["C", 0.6667, 0.6667, 0.2368], ["C", 0.8333, 0.0, 0.2368], ["C", 0.6667, 0.1667, 0.2368], ["C", 0.8333, 0.5, 0.2368], ["C", 0.0, 0.8333, 0.2368], ["C", 0.0, 0.3333, 0.2368], ["H", 0.1667, 0.6667, 0.2605], ["H", 0.3333, 0.0, 0.2605], ["H", 0.1667, 0.1667, 0.2605], ["H", 0.3333, 0.5, 0.2605], ["H", 0.5, 0.8333, 0.2605], ["H", 0.5, 0.3333, 0.2605], ["H", 0.6667, 0.6667, 0.2605], ["H", 0.8333, 0.0, 0.2605], ["H", 0.6667, 0.1667, 0.2605], ["H", 0.8333, 0.5, 0.2605], ["H", 0.0, 0.8333, 0.2605], ["H", 0.0, 0.3333, 0.2605], ["O", 0.0094, 0.0092, 0.9646], ["O", 0.9138, 0.6807, 0.8826], ["Zr", 0.1073, 0.8986, 0.8719], ["O", 0.1671, 0.4281, 0.7042], ["O", 0.9716, 0.3396, 0.8592], ["O", 0.6641, 0.7277, 0.8972], ["O", 0.5008, 0.9924, 0.9649], ["O", 0.352, 0.5638, 0.796], ["Zr", 0.5937, 0.8604, 0.8792], ["O", 0.7249, 0.8431, 0.733], ["O", 0.5917, 0.8179, 0.7845], ["O", 0.4128, 0.908, 0.8185], ["O", 0.3717, 0.2576, 0.7955], ["Zr", 0.004, 0.3294, 0.6733], ["O", 0.865, 0.7942, 0.7797], ["O", 0.8341, 0.656, 0.6432], ["O", 0.5294, 0.0051, 0.6416], ["O", 0.029, 0.7392, 0.7462], ["O", 0.1903, 0.716, 0.7895], ["O", 0.6385, 0.4859, 0.9098], ["O", 0.3265, 0.665, 0.9625], ["O", 0.7512, 0.0109, 0.9108], ["O", 0.6438, 0.3101, 0.9633], ["Zr", 0.6892, 0.0324, 0.671], ["Ta", 0.7784, 0.386, 0.8108], ["O", 0.1568, 0.2905, 0.782], ["O", 0.0558, 0.4643, 0.7532], ["O", 0.226, 0.1557, 0.6924], ["O", 0.3401, 0.2872, 0.9128], ["O", 0.617, 0.1348, 0.6955], ["Zr", 0.1497, 0.1453, 0.9342], ["O", 0.5638, 0.3382, 0.6993], ["O", 0.7113, 0.3336, 0.753], ["Ta", 0.5033, 0.3129, 0.932], ["O", 0.2335, 0.347, 0.8415], ["O", 0.3118, 0.3406, 0.7379], ["O", 0.875, 0.5583, 0.7871], ["O", 0.0048, 0.0167, 0.6405], ["O", 0.3258, 0.1746, 0.6422], ["Ta", 0.5634, 0.1947, 0.7289], ["O", 0.9033, 0.4283, 0.6986], ["O", 0.5521, 0.4892, 0.8355], ["O", 0.0778, 0.9837, 0.9065], ["O", 0.1862, 0.7812, 0.8885], ["Zr", 0.7928, 0.4946, 0.6716], ["O", 0.8067, 0.4685, 0.8485], ["Zr", 0.0257, 0.243, 0.8217], ["O", 0.8046, 0.6037, 0.7123], ["Zr", 0.0017, 0.362, 0.9389], ["O", 0.665, 0.838, 0.6434], ["O", 0.3372, 0.1828, 0.9634], ["O", 0.148, 0.3208, 0.9638], ["O", 0.3734, 0.131, 0.7417], ["O", 0.5412, 0.8456, 0.697], ["O", 0.4915, 0.5001, 0.6427], ["Ta", 0.2247, 0.4643, 0.7432], ["O", 0.8331, 0.6715, 0.9633], ["O", 0.3294, 0.6604, 0.6424], ["O", 0.1559, 0.6067, 0.8418], ["O", 0.4687, 0.8795, 0.9103], ["Ta", 0.7666, 0.8593, 0.8035], ["O", 0.0047, 0.8708, 0.6912], ["O", 0.5166, 0.495, 0.9624], ["O", 0.9832, 0.1004, 0.8556], ["O", 0.0274, 0.7962, 0.8302], ["O", 0.9712, 0.4819, 0.6441], ["Zr", 0.0181, 0.5565, 0.8752], ["O", 0.7071, 0.0443, 0.8572], ["Ta", 0.0542, 0.774, 0.7904], ["O", 0.8313, 0.288, 0.9099], ["O", 0.3681, 0.6653, 0.7418], ["Ta", 0.137, 0.0024, 0.6651], ["Ta", 0.3785, 0.4175, 0.8152], ["O", 0.1574, 0.3355, 0.6435], ["Zr", 0.6787, 0.6723, 0.9404], ["O", 0.4554, 0.5354, 0.6966], ["Ta", 0.3248, 0.705, 0.8198], ["Zr", 0.7108, 0.5998, 0.8689], ["Zr", 0.6453, 0.0986, 0.9331], ["Ta", 0.5514, 0.8393, 0.7418], ["O", 0.447, 0.7112, 0.8506], ["O", 0.5265, 0.1736, 0.9126], ["O", 0.2862, 0.062, 0.8524], ["Zr", 0.9001, 0.8184, 0.7295], ["O", 0.8268, 0.1811, 0.964], ["O", 0.8367, 0.181, 0.6402], ["O", 0.1196, 0.545, 0.9126], ["O", 0.0409, 0.2258, 0.9114], ["O", 0.743, 0.7815, 0.8415], ["Ta", 0.2225, 0.1614, 0.7598], ["Zr", 0.3998, 0.3422, 0.6797], ["O", 0.895, 0.3119, 0.804], ["O", 0.1955, 0.9863, 0.7872], ["Zr", 0.2695, 0.7599, 0.9309], ["O", 0.6632, 0.3452, 0.6422], ["O", 0.1756, 0.8702, 0.6431], ["Zr", 0.4869, 0.6793, 0.6676], ["O", 0.8885, 0.0523, 0.8004], ["O", 0.6587, 0.818, 0.9638], ["O", 0.5516, 0.0124, 0.7469], ["O", 0.9973, 0.5049, 0.9661], ["Ta", 0.8835, 0.1601, 0.8817], ["O", 0.5915, 0.2311, 0.8118], ["Zr", 0.381, 0.076, 0.816], ["O", 0.0509, 0.031, 0.743], ["O", 0.8834, 0.1414, 0.6917], ["O", 0.1848, 0.8311, 0.9616], ["Zr", 0.904, 0.5143, 0.7398]]}, "structure_after_r2scan": {"lattice_angstrom": [[9.228, 5.328, 0.0], [-9.228, 5.328, 0.0], [0.0, 0.0, 45.193]], "sites_fractional": [["Si", 0.995, 0.4977, 0.6071], ["Si", 0.17, 0.8395, 0.6068], ["Si", 0.0009, 0.0038, 0.6047], ["Si", 0.1657, 0.3329, 0.6056], ["Si", 0.3322, 0.6672, 0.6061], ["Si", 0.3349, 0.1685, 0.6037], ["Si", 0.4982, 0.5006, 0.6052], ["Si", 0.6637, 0.8311, 0.6066], ["Si", 0.5056, 0.0011, 0.6069], ["Si", 0.663, 0.3362, 0.6069], ["Si", 0.8345, 0.6661, 0.6077], ["Si", 0.8332, 0.1718, 0.6044], ["C", 0.164, 0.6678, 0.5942], ["C", 0.3373, 0.0013, 0.5924], ["C", 0.1671, 0.1679, 0.5911], ["C", 0.3323, 0.5008, 0.5921], ["C", 0.4994, 0.8325, 0.5921], ["C", 0.4997, 0.336, 0.5917], ["C", 0.6681, 0.6672, 0.5932], ["C", 0.8311, 0.0004, 0.593], ["C", 0.6661, 0.1712, 0.5923], ["C", 0.8316, 0.5001, 0.5927], ["C", 0.9999, 0.8345, 0.5931], ["C", 0.001, 0.3362, 0.5917], ["Si", 0.1659, 0.6668, 0.5513], ["Si", 0.3343, 0.9997, 0.5506], ["Si", 0.1667, 0.167, 0.55], ["Si", 0.3331, 0.5001, 0.5505], ["Si", 0.4999, 0.8331, 0.5507], ["Si", 0.5003, 0.334, 0.5502], ["Si", 0.6671, 0.6668, 0.551], ["Si", 0.8324, 0.9995, 0.5507], ["Si", 0.6662, 0.1679, 0.5507], ["Si", 0.8328, 0.4996, 0.5509], ["Si", 0.9998, 0.833, 0.551], ["Si", 0.0002, 0.3343, 0.5504], ["C", 0.1667, 0.5, 0.5369], ["C", 0.3333, 0.8333, 0.5369], ["C", 0.1667, 1.0, 0.5369], ["C", 0.3333, 0.3333, 0.5369], ["C", 0.5, 0.6667, 0.5369], ["C", 0.5, 0.1667, 0.5369], ["C", 0.6667, 0.5, 0.5369], ["C", 0.8333, 0.8333, 0.5369], ["C", 0.6667, 1.0, 0.5369], ["C", 0.8333, 0.3333, 0.5369], ["C", 0.0, 0.6667, 0.5369], ["C", 0.0, 0.1667, 0.5369], ["Si", 0.1667, 0.5, 0.495], ["Si", 0.3333, 0.8333, 0.495], ["Si", 0.1667, 1.0, 0.495], ["Si", 0.3333, 0.3333, 0.495], ["Si", 0.5, 0.6667, 0.495], ["Si", 0.5, 0.1667, 0.495], ["Si", 0.6667, 0.5, 0.495], ["Si", 0.8333, 0.8333, 0.495], ["Si", 0.6667, 1.0, 0.495], ["Si", 0.8333, 0.3333, 0.495], ["Si", 0.0, 0.6667, 0.495], ["Si", 0.0, 0.1667, 0.495], ["C", 0.1667, 0.6667, 0.481], ["C", 0.3333, 0.0, 0.481], ["C", 0.1667, 0.1667, 0.481], ["C", 0.3333, 0.5, 0.481], ["C", 0.5, 0.8333, 0.481], ["C", 0.5, 0.3333, 0.481], ["C", 0.6667, 0.6667, 0.481], ["C", 0.8333, 0.0, 0.481], ["C", 0.6667, 0.1667, 0.481], ["C", 0.8333, 0.5, 0.481], ["C", 0.0, 0.8333, 0.481], ["C", 0.0, 0.3333, 0.481], ["Si", 0.1667, 0.6667, 0.4392], ["Si", 0.3333, 0.0, 0.4392], ["Si", 0.1667, 0.1667, 0.4392], ["Si", 0.3333, 0.5, 0.4392], ["Si", 0.5, 0.8333, 0.4392], ["Si", 0.5, 0.3333, 0.4392], ["Si", 0.6667, 0.6667, 0.4392], ["Si", 0.8333, 0.0, 0.4392], ["Si", 0.6667, 0.1667, 0.4392], ["Si", 0.8333, 0.5, 0.4392], ["Si", 0.0, 0.8333, 0.4392], ["Si", 0.0, 0.3333, 0.4392], ["C", 1.0, 0.5, 0.4254], ["C", 0.1667, 0.8333, 0.4254], ["C", 0.0, 0.0, 0.4254], ["C", 0.1667, 0.3333, 0.4254], ["C", 0.3333, 0.6667, 0.4254], ["C", 0.3333, 0.1667, 0.4254], ["C", 0.5, 0.5, 0.4254], ["C", 0.6667, 0.8333, 0.4254], ["C", 0.5, 1.0, 0.4254], ["C", 0.6667, 0.3333, 0.4254], ["C", 0.8333, 0.6667, 0.4254], ["C", 0.8333, 0.1667, 0.4254], ["Si", 1.0, 0.5, 0.3835], ["Si", 0.1667, 0.8333, 0.3835], ["Si", 0.0, 0.0, 0.3835], ["Si", 0.1667, 0.3333, 0.3835], ["Si", 0.3333, 0.6667, 0.3835], ["Si", 0.3333, 0.1667, 0.3835], ["Si", 0.5, 0.5, 0.3835], ["Si", 0.6667, 0.8333, 0.3835], ["Si", 0.5, 1.0, 0.3835], ["Si", 0.6667, 0.3333, 0.3835], ["Si", 0.8333, 0.6667, 0.3835], ["Si", 0.8333, 0.1667, 0.3835], ["C", 0.1667, 0.6667, 0.3696], ["C", 0.3333, 0.0, 0.3696], ["C", 0.1667, 0.1667, 0.3696], ["C", 0.3333, 0.5, 0.3696], ["C", 0.5, 0.8333, 0.3696], ["C", 0.5, 0.3333, 0.3696], ["C", 0.6667, 0.6667, 0.3696], ["C", 0.8333, 0.0, 0.3696], ["C", 0.6667, 0.1667, 0.3696], ["C", 0.8333, 0.5, 0.3696], ["C", 0.0, 0.8333, 0.3696], ["C", 0.0, 0.3333, 0.3696], ["H", 0.1667, 0.6667, 0.3459], ["H", 0.3333, 0.0, 0.3459], ["H", 0.1667, 0.1667, 0.3459], ["H", 0.3333, 0.5, 0.3459], ["H", 0.5, 0.8333, 0.3459], ["H", 0.5, 0.3333, 0.3459], ["H", 0.6667, 0.6667, 0.3459], ["H", 0.8333, 0.0, 0.3459], ["H", 0.6667, 0.1667, 0.3459], ["H", 0.8333, 0.5, 0.3459], ["H", 0.0, 0.8333, 0.3459], ["H", 0.0, 0.3333, 0.3459], ["Si", 1.0, 0.5013, 0.0016], ["Si", 0.1686, 0.8316, 0.9987], ["Si", 0.0002, 0.9987, 0.0003], ["Si", 0.1646, 0.3302, 0.0004], ["Si", 0.3318, 0.6645, 0.9991], ["Si", 0.334, 0.167, 0.0006], ["Si", 0.5024, 0.4979, 0.0], ["Si", 0.6642, 0.8308, 0.0006], ["Si", 0.4987, 0.9971, 0.0017], ["Si", 0.6636, 0.328, 0.9999], ["Si", 0.8356, 0.6669, 0.0001], ["Si", 0.8314, 0.1668, 0.0011], ["C", 0.1678, 0.6668, 0.0142], ["C", 0.3321, 0.9993, 0.0137], ["C", 0.167, 0.1657, 0.0143], ["C", 0.3342, 0.4983, 0.0126], ["C", 0.4979, 0.8297, 0.0142], ["C", 0.5002, 0.3323, 0.0142], ["C", 0.6672, 0.6652, 0.0141], ["C", 0.8322, 0.9989, 0.0135], ["C", 0.6653, 0.1649, 0.0149], ["C", 0.8305, 0.4976, 0.0135], ["C", 0.002, 0.8322, 0.0134], ["C", 0.9997, 0.3328, 0.0145], ["Si", 0.1672, 0.6672, 0.0556], ["Si", 0.3325, 0.9996, 0.0556], ["Si", 0.1668, 0.1665, 0.0558], ["Si", 0.3336, 0.4998, 0.0552], ["Si", 0.4993, 0.8322, 0.0557], ["Si", 0.5001, 0.3332, 0.0558], ["Si", 0.6666, 0.6662, 0.0557], ["Si", 0.8329, 0.9997, 0.0555], ["Si", 0.6665, 0.1666, 0.0561], ["Si", 0.8323, 0.4994, 0.0555], ["Si", 0.0007, 0.833, 0.0553], ["Si", 1.0, 0.3331, 0.0559], ["C", 0.1667, 0.5, 0.0695], ["C", 0.3333, 0.8333, 0.0695], ["C", 0.1667, 1.0, 0.0695], ["C", 0.3333, 0.3333, 0.0695], ["C", 0.5, 0.6667, 0.0695], ["C", 0.5, 0.1667, 0.0695], ["C", 0.6667, 0.5, 0.0695], ["C", 0.8333, 0.8333, 0.0695], ["C", 0.6667, 1.0, 0.0695], ["C", 0.8333, 0.3333, 0.0695], ["C", 0.0, 0.6667, 0.0695], ["C", 0.0, 0.1667, 0.0695], ["Si", 0.1667, 0.5, 0.1114], ["Si", 0.3333, 0.8333, 0.1114], ["Si", 0.1667, 1.0, 0.1114], ["Si", 0.3333, 0.3333, 0.1114], ["Si", 0.5, 0.6667, 0.1114], ["Si", 0.5, 0.1667, 0.1114], ["Si", 0.6667, 0.5, 0.1114], ["Si", 0.8333, 0.8333, 0.1114], ["Si", 0.6667, 1.0, 0.1114], ["Si", 0.8333, 0.3333, 0.1114], ["Si", 0.0, 0.6667, 0.1114], ["Si", 0.0, 0.1667, 0.1114], ["C", 0.1667, 0.6667, 0.1254], ["C", 0.3333, 0.0, 0.1254], ["C", 0.1667, 0.1667, 0.1254], ["C", 0.3333, 0.5, 0.1254], ["C", 0.5, 0.8333, 0.1254], ["C", 0.5, 0.3333, 0.1254], ["C", 0.6667, 0.6667, 0.1254], ["C", 0.8333, 0.0, 0.1254], ["C", 0.6667, 0.1667, 0.1254], ["C", 0.8333, 0.5, 0.1254], ["C", 0.0, 0.8333, 0.1254], ["C", 0.0, 0.3333, 0.1254], ["Si", 0.1667, 0.6667, 0.1672], ["Si", 0.3333, 0.0, 0.1672], ["Si", 0.1667, 0.1667, 0.1672], ["Si", 0.3333, 0.5, 0.1672], ["Si", 0.5, 0.8333, 0.1672], ["Si", 0.5, 0.3333, 0.1672], ["Si", 0.6667, 0.6667, 0.1672], ["Si", 0.8333, 0.0, 0.1672], ["Si", 0.6667, 0.1667, 0.1672], ["Si", 0.8333, 0.5, 0.1672], ["Si", 0.0, 0.8333, 0.1672], ["Si", 0.0, 0.3333, 0.1672], ["C", 1.0, 0.5, 0.181], ["C", 0.1667, 0.8333, 0.181], ["C", 0.0, 0.0, 0.181], ["C", 0.1667, 0.3333, 0.181], ["C", 0.3333, 0.6667, 0.181], ["C", 0.3333, 0.1667, 0.181], ["C", 0.5, 0.5, 0.181], ["C", 0.6667, 0.8333, 0.181], ["C", 0.5, 1.0, 0.181], ["C", 0.6667, 0.3333, 0.181], ["C", 0.8333, 0.6667, 0.181], ["C", 0.8333, 0.1667, 0.181], ["Si", 1.0, 0.5, 0.2229], ["Si", 0.1667, 0.8333, 0.2229], ["Si", 0.0, 0.0, 0.2229], ["Si", 0.1667, 0.3333, 0.2229], ["Si", 0.3333, 0.6667, 0.2229], ["Si", 0.3333, 0.1667, 0.2229], ["Si", 0.5, 0.5, 0.2229], ["Si", 0.6667, 0.8333, 0.2229], ["Si", 0.5, 1.0, 0.2229], ["Si", 0.6667, 0.3333, 0.2229], ["Si", 0.8333, 0.6667, 0.2229], ["Si", 0.8333, 0.1667, 0.2229], ["C", 0.1667, 0.6667, 0.2368], ["C", 0.3333, 0.0, 0.2368], ["C", 0.1667, 0.1667, 0.2368], ["C", 0.3333, 0.5, 0.2368], ["C", 0.5, 0.8333, 0.2368], ["C", 0.5, 0.3333, 0.2368], ["C", 0.6667, 0.6667, 0.2368], ["C", 0.8333, 0.0, 0.2368], ["C", 0.6667, 0.1667, 0.2368], ["C", 0.8333, 0.5, 0.2368], ["C", 0.0, 0.8333, 0.2368], ["C", 0.0, 0.3333, 0.2368], ["H", 0.1667, 0.6667, 0.2605], ["H", 0.3333, 0.0, 0.2605], ["H", 0.1667, 0.1667, 0.2605], ["H", 0.3333, 0.5, 0.2605], ["H", 0.5, 0.8333, 0.2605], ["H", 0.5, 0.3333, 0.2605], ["H", 0.6667, 0.6667, 0.2605], ["H", 0.8333, 0.0, 0.2605], ["H", 0.6667, 0.1667, 0.2605], ["H", 0.8333, 0.5, 0.2605], ["H", 0.0, 0.8333, 0.2605], ["H", 0.0, 0.3333, 0.2605], ["O", 0.0092, 0.0051, 0.9647], ["O", 0.9237, 0.6705, 0.8807], ["Zr", 0.1255, 0.8951, 0.8709], ["O", 0.2076, 0.4752, 0.6919], ["O", 0.977, 0.3192, 0.8616], ["O", 0.6791, 0.7358, 0.8963], ["O", 0.5011, 0.9931, 0.966], ["O", 0.383, 0.5296, 0.8014], ["Zr", 0.5797, 0.8536, 0.8816], ["O", 0.7675, 0.8519, 0.7401], ["O", 0.5986, 0.801, 0.786], ["O", 0.4324, 0.8832, 0.8266], ["O", 0.4258, 0.2494, 0.7974], ["Zr", 0.0103, 0.321, 0.6709], ["O", 0.9076, 0.7824, 0.7798], ["O", 0.8381, 0.6536, 0.6439], ["O", 0.5328, 0.0015, 0.642], ["O", 0.0762, 0.7387, 0.7449], ["O", 0.2372, 0.7035, 0.7892], ["O", 0.6454, 0.49, 0.9115], ["O", 0.325, 0.6629, 0.9628], ["O", 0.7366, 0.0001, 0.9135], ["O", 0.6438, 0.307, 0.9636], ["Zr", 0.6939, 0.0188, 0.6704], ["Ta", 0.8156, 0.3677, 0.8069], ["O", 0.1848, 0.223, 0.7962], ["O", 0.1066, 0.4593, 0.7464], ["O", 0.2758, 0.1637, 0.6915], ["O", 0.3415, 0.2969, 0.9146], ["O", 0.6156, 0.1129, 0.6957], ["Zr", 0.1544, 0.1372, 0.9349], ["O", 0.6154, 0.3508, 0.7008], ["O", 0.7585, 0.3332, 0.7551], ["Ta", 0.5046, 0.3182, 0.9328], ["O", 0.2431, 0.3236, 0.849], ["O", 0.2963, 0.3259, 0.7438], ["O", 0.9309, 0.5517, 0.7846], ["O", 0.0163, 0.0175, 0.6413], ["O", 0.3346, 0.1712, 0.6399], ["Ta", 0.6036, 0.199, 0.7304], ["O", 0.9143, 0.4116, 0.6981], ["O", 0.5576, 0.4508, 0.8432], ["O", 0.1144, 0.9781, 0.908], ["O", 0.1957, 0.7696, 0.8861], ["Zr", 0.8153, 0.497, 0.6726], ["O", 0.84, 0.4606, 0.843], ["Zr", 0.0419, 0.2149, 0.8284], ["O", 0.8497, 0.6089, 0.7125], ["Zr", 0.0026, 0.3558, 0.9395], ["O", 0.6538, 0.822, 0.6437], ["O", 0.3395, 0.1819, 0.9639], ["O", 0.15, 0.3193, 0.9641], ["O", 0.4218, 0.1518, 0.7429], ["O", 0.5738, 0.831, 0.6985], ["O", 0.4936, 0.5007, 0.6422], ["Ta", 0.2742, 0.4782, 0.73], ["O", 0.8342, 0.6725, 0.9637], ["O", 0.3371, 0.6638, 0.6422], ["O", 0.1814, 0.5803, 0.8418], ["O", 0.4549, 0.8706, 0.9121], ["Ta", 0.7859, 0.8365, 0.8001], ["O", 0.0297, 0.8876, 0.6925], ["O", 0.5213, 0.4965, 0.9628], ["O", 0.9752, 0.0688, 0.8614], ["O", 0.0681, 0.7793, 0.8296], ["O", 0.9731, 0.4778, 0.6437], ["Zr", 0.0317, 0.5503, 0.872], ["O", 0.7033, 0.0331, 0.8594], ["Ta", 0.1005, 0.761, 0.7902], ["O", 0.8291, 0.277, 0.9106], ["O", 0.4079, 0.6686, 0.7416], ["Ta", 0.156, 0.0087, 0.6648], ["Ta", 0.3861, 0.3762, 0.8217], ["O", 0.1564, 0.3254, 0.6413], ["Zr", 0.6839, 0.6766, 0.9404], ["O", 0.4548, 0.4989, 0.6977], ["Ta", 0.3544, 0.679, 0.8218], ["Zr", 0.7189, 0.5987, 0.8699], ["Zr", 0.6413, 0.102, 0.9348], ["Ta", 0.5891, 0.8446, 0.7438], ["O", 0.4676, 0.6823, 0.8542], ["O", 0.5244, 0.1761, 0.9133], ["O", 0.3063, 0.058, 0.8513], ["Zr", 0.9402, 0.8184, 0.7321], ["O", 0.8263, 0.1813, 0.9647], ["O", 0.8363, 0.1805, 0.6404], ["O", 0.1146, 0.5345, 0.9121], ["O", 0.0297, 0.2036, 0.9143], ["O", 0.7643, 0.7545, 0.8366], ["Ta", 0.2584, 0.1523, 0.7652], ["Zr", 0.4532, 0.3306, 0.6745], ["O", 0.9459, 0.308, 0.804], ["O", 0.248, 0.9732, 0.787], ["Zr", 0.2555, 0.7466, 0.9318], ["O", 0.6495, 0.3496, 0.6437], ["O", 0.1809, 0.8687, 0.6431], ["Zr", 0.4748, 0.6553, 0.6692], ["O", 0.8968, 0.0279, 0.804], ["O", 0.6572, 0.8151, 0.9644], ["O", 0.5925, 0.0191, 0.7488], ["O", 0.0021, 0.5041, 0.9658], ["Ta", 0.8746, 0.1433, 0.8846], ["O", 0.6365, 0.2016, 0.8114], ["Zr", 0.4228, 0.0617, 0.8184], ["O", 0.0929, 0.021, 0.7463], ["O", 0.8942, 0.1333, 0.6905], ["O", 0.1815, 0.828, 0.9623], ["Zr", 0.9517, 0.5154, 0.739]]}, "definitions": "The barrier for holes is the channel's valence edge less the insulator's, and that for electrons is the insulator's conduction edge less the channel's. By our own rule, the glass's valence edge passes over one filled level for every 20 anions, which in oxides usually puts it 0.2 to 0.7 eV under the highest, and with nitrogen can put it further. Its conduction edge passes over up to as many empty levels that are spread over fewer than ten atoms.", "run_times": ["r²SCAN and HSE06 on the channel's crystal (8 atoms): 8 s on 16 vCPUs (Intel Xeon).", "melt, quench and vibrations of the glass with PET-MAD, 6 runs (96 atoms): 2,016 to 2,925 s each on 4 vCPUs (AMD EPYC).", "r²SCAN relaxation of the glass in the DFT code, 6 runs (96 atoms): 234 to 653 s each on 16 vCPUs (AMD EPYC, Intel Xeon).", "levels of the glass in the DFT code, once with HSE06 and twice with dielectric-dependent PBE0, 6 runs (96 atoms): 194 to 673 s each on 16 vCPUs (AMD EPYC, Intel Xeon).", "melt and quench of the insulator on the channel with PET-MAD, 10 runs (276 atoms): 805 to 3,908 s each on 16 vCPUs (AMD EPYC, Intel Xeon).", "r²SCAN relaxation of the stack in the DFT code, 10 runs (372 atoms): 192 to 626 s each on 16 vCPUs (AMD EPYC, Intel Xeon)."]}